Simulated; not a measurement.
{"formula": "IrSbP", "space_group": "P2_1/c", "property": "point defect", "of": {"defect": "P vacancy"}, "method": {"name": "HSE06 supercell at one k-point, with the atoms held where r²SCAN left them after a search in PBEsol, and corrected for its size", "program": "VASP 6.6.1, with our DFT code for the band gap and the permittivities, and pydefect 0.10.1 for the correction"}, "notes": ["Charges from +3 to −3 were calculated, in a supercell of 72 atoms whose images lie 11.7 Å apart. There, at one mean-value k-point, away from Γ, VASP relaxed 14 defect structures with PBEsol, and then, with r²SCAN, the best at each charge that the defect held. A relaxation stops, often at its first step in the second functional, once it is predicted to gain under 4 meV more in the first or 8 meV in the second, and that gain is counted. One that runs out of steps may have up to 50 meV left. The size correction (after Kumagai and Oba) uses a static permittivity of 24 to 25 by axis.", "This method has missed carriers that trap themselves on low-spin Co in its oxides, so it may miss one on Ir here, and a level near a band edge may in truth be deeper."], "caution": "Some of these results are doubtful; see the notes after them.", "structure": {"cell": {"a": 6.246, "b": 6.19, "c": 6.265, "beta": 112.44}, "sites": [["Ir", "4e", 0.2058, 0.0168, 0.2018], ["Sb", "4e", 0.3434, 0.623, 0.1372], ["P", "4e", 0.1487, 0.136, 0.8254]], "relaxed_in": "r²SCAN", "starting_structure": "a calculated one from the Alexandria database"}, "values": {"host_band_gap_eV": 1.46, "stable_charges": [0, -1], "further_charges_may_be_stable": true, "transition_levels": [{"charges": "0/-1", "above_valence_band_eV": null, "below_conduction_band_eV": null}]}, "ground_state": {"method": "r²SCAN", "program": "our DFT code", "energy_above_hull_meV_per_atom": 0, "magnetic_order": "none"}, "notes_on_the_results": {"notes": ["VASP then ran HSE06 on three of the defect's structures and on the perfect cell, with the atoms held. Those are the states that were stable in r²SCAN or might become so, and the hybrid hasn't tested any other charge. The valence-band top is the perfect cell's highest level, moved by r²SCAN's step from its k-point to the true top, and the gap of 1.5 eV is HSE06's by our DFT code. These values leave out spin–orbit coupling, which narrows the ground state's gap by 0.05 eV.", "A carrier is widely spread in the hybrid. In so small a cell its exchange with itself and the size correction then make its level too deep, so that isn't settled. In our tests such acceptors came out 0.15 to 0.35 eV deeper than measured.", "A charge of +1 isn't counted, since its last carriers are probably the band's own, which only so small a cell holds near the defect.", "As the Fermi level rises through the gap, the defect's charge seems to go from +1 to 0, then −1. (+1/0) isn't settled, and came out 0.02 eV above the valence-band top and 1.44 eV below the conduction-band bottom. (0/−1) isn't settled, and came out 0.16 eV above the valence-band top and 1.29 eV below the conduction-band bottom.", "Counting from the valence-band top, the study from r²SCAN's energies, in the same gap, has (0/−1) at 0.11 eV.", "At a charge of +1, its 3 nearest Ir (at first 2.36 Å away) move about 0.05 Å outwards, and its nearest Sb (at first 2.56 Å away) moves about 0.45 Å inwards. At a charge of 0, with one unpaired electron and 39% of the atoms' spin on two Ir, its 3 nearest Ir (at first 2.36 Å away) move about 0.1 Å outwards, and its nearest Sb (at first 2.56 Å away) moves about 0.45 Å inwards. At a charge of −1, its 3 nearest Ir (at first 2.36 Å away) move about 0.15 Å outwards, and its nearest Sb (at first 2.56 Å away) moves about 0.4 Å inwards.", "At a charge of +1 and 0 a carrier has a wide orbital, which in so small a cell gains up to 0.10 eV too much by exchange with itself, so it may be bound that much less.", "The remaining notes are on the crystal's structure and ground state.", "Without spin–orbit coupling, a narrow gap in r²SCAN of a compound of Sb, Te, Hg or Tl can be too wide as well as too narrow."], "on_the_method": {"known_error": "This sort of defect wasn't checked systematically, but donors' levels deeper than 0.1 eV were 0.3 eV from measured ones on average, and anion vacancies' 0.5 eV."}}, "run_times": {"this_property": ["Our DFT code, r²SCAN single point (12 atoms, 48 k-points): 11 s on 4 vCPUs (Intel Xeon).", "Our DFT code, HSE06 single point with band energies (12 atoms, 72 k-points, bands at 7 k-points): 3.3 min on 16 vCPUs (AMD EPYC).", "Our DFT code, r²SCAN single point with band energies (12 atoms, 96 k-points, bands at 4 k-points): 18 s on 4 vCPUs (AMD EPYC).", "Our DFT code, r²SCAN DFPT Γ-point phonons, permittivity and Born charges with their ground state (12 atoms, 5×5×5 k-mesh, further k-points of its own for the field's response): 1.9 min on 16 vCPUs (AMD EPYC).", "pydefect, finite-size charge corrections, 18 runs: 1 to 3 s each on 4 vCPUs (AMD EPYC), summing to 36 s.", "Its runs, timed or not, include those on the perfect crystal, and the semilocal search for the defect's structures."]}}